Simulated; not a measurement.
{"material": "amorphous Sb₉Ge₆S₇₉Se₆", "family": "infrared chalcogenide glasses", "design": {"base": "S", "second": "Sb", "second_percent": 9, "third": "Se", "third_percent": 6, "fourth": "Ge", "fourth_percent": 6}, "nominal_atomic_percent": {"Ge": 6.0, "S": 79.0, "Sb": 9.0, "Se": 6.0}, "method": "One cell of this glass, which learned potentials quenched from the melt and DFT then relaxed. One cell's values scatter about the glass's. The melts were cooled under a load, which was chosen to bring six trial glasses near their measured densities. So fast a quench leaves more disorder than a real glass has, and the composition may really crystallise or unmix. VASP then calculated the cells in r²SCAN+rVV10 at one k-point, without spin. A cell counts as relaxed if no force is over 0.15 eV/Å. A learned potential proposes how the ions follow a strain or a field, and directions in which it slides are pinned. That can leave one cell's modulus a fifth too high. The moduli are Voigt's averages, an upper bound. Neighbours are counted within 0.4 Å of the sum of their covalent radii but not across four-membered rings, and their means are over the atoms. The mean bond length averages each kind of bond's median. The formation energy is from the elements' crystals and molecules, whose runs had their own cutoff and k-meshes, with no correction. The electrons' responses are plain r²SCAN's. The spectrum is of independent electrons on a finer mesh, with the empty bands raised by HSE06's shift. Tauc's line is fitted where α is 100,000 to 400,000 per cm. The index is at 1550 nm, from that spectrum alone. The index leaves out the defects' absorption, below the Tauc gap or under 0.25 eV in r²SCAN. A nearly gapless cell's index can be a fifth from the others'.", "check_against_measurements": {"summary": "Against measurements on chalcogenide films and glasses, this method's mean error, and its root-mean-square error in a change, were: density 3% low and 4% (32 cases, and 1 with no value); Young's modulus 14% low and 20% (32 cases); index 7% high and 11% (18 cases); dielectric constant κ 4% high and 24% (8 cases, and 2 with no value); Tauc gap 22% low and 29% (27 cases). Over amorphous materials of all sorts, they were 1% high and 2% for 50 bond lengths, and 1% high and 13% for 53 coordination numbers. Between like materials the Tauc gap did no better than predicting no change. There were too few cases to judge dielectric constant κ. No formation energy or thermal conductivity was compared.", "properties": {"density": {"bar": "met", "least_change_taken_as_resolved": "10%"}, "Young's modulus": {"bar": "missed, with an error in a change of 20%, against a bar of 13% and 44% for predicting no change", "least_change_taken_as_resolved": "22%"}, "refractive index": {"bar": "missed, with an error in a change of 11%, against a bar of 3.5% and 22% for predicting no change", "least_change_taken_as_resolved": "13%"}, "mean bond length": {"bar": "missed, with an error in a change of 2.7% among films, against a bar of 2% and 22% for predicting no change", "least_change_taken_as_resolved": "4%"}, "mean coordination number": {"bar": "missed, with an error in a change of 13% (15% among films), against a bar of 10% and 69% for predicting no change", "least_change_taken_as_resolved": "17%"}}, "failed": {"Tauc gap, between like materials": "an error in a change of 29%, against a bar of 9% and 24% for predicting no change"}}, "atoms_in_the_cell": {"Ge": 6, "S": 77, "Sb": 8, "Se": 6}, "density_g_per_cm3": 2.719, "youngs_modulus_gpa": 12.55, "mean_coordination": 2.206, "mean_bond_length_angstrom": 2.215, "formation_energy_ev_per_atom": -0.027, "refractive_index": 2.274, "tauc_gap_ev": 2.043, "bulk_modulus_gpa": 9.934, "shear_modulus_gpa": 4.866, "hse06_gap_between_levels_at_gamma_ev": 0.415, "failures": ["It gave no response to a field. Its gap in r²SCAN is under 0.25 eV, which is too narrow for a finite field."], "structure_from_the_learned_potential": {"cubic_cell_side_angstrom": 13.722, "positions_angstrom": {"Ge": [[0.028, 2.714, 13.012], [0.873, 5.19, 6.473], [9.098, 9.822, 6.443], [11.533, 5.351, 7.784], [12.157, 3.007, 5.23], [4.018, 5.876, 4.952]], "S": [[12.949, 7.044, 0.717], [12.71, 1.84, 11.295], [8.052, 7.314, 8.049], [2.285, 6.817, 5.959], [0.988, 0.737, 5.183], [3.8, 9.88, 6.664], [13.371, 9.129, 4.86], [9.222, 0.664, 5.596], [10.823, 11.238, 6.038], [5.169, 12.339, 1.593], [11.501, 8.405, 11.289], [3.217, 6.388, 1.168], [4.8, 10.541, 12.389], [2.445, 13.082, 10.544], [10.42, 3.276, 3.897], [7.573, 13.676, 4.644], [8.624, 8.568, 4.688], [0.411, 8.63, 1.096], [7.703, 12.537, 13.484], [7.194, 10.864, 6.719], [2.145, 11.099, 5.999], [6.689, 6.664, 12.461], [6.522, 1.737, 7.697], [5.703, 3.477, 1.024], [8.292, 1.727, 8.671], [7.0, 2.494, 2.361], [4.0, 12.397, 3.243], [12.396, 3.198, 1.018], [12.725, 0.852, 4.84], [7.612, 5.323, 4.014], [3.925, 9.823, 8.647], [3.649, 0.732, 3.525], [11.884, 6.382, 11.052], [13.454, 6.416, 7.947], [12.383, 12.372, 9.137], [11.513, 6.878, 2.246], [2.234, 8.822, 11.235], [9.753, 7.208, 1.315], [1.384, 10.117, 4.398], [3.559, 7.999, 2.406], [7.285, 9.298, 1.638], [1.811, 12.079, 8.887], [11.393, 13.692, 0.266], [3.491, 3.193, 7.137], [6.553, 3.513, 4.037], [3.34, 4.19, 3.612], [13.578, 4.587, 4.593], [5.599, 5.408, 6.509], [10.522, 5.508, 9.81], [7.726, 3.627, 11.542], [1.408, 1.101, 13.662], [8.107, 12.156, 3.379], [9.281, 9.274, 1.546], [11.748, 3.128, 7.439], [0.247, 13.119, 8.07], [8.247, 5.283, 12.581], [4.456, 4.768, 8.083], [10.608, 3.52, 0.095], [12.789, 10.286, 1.017], [8.165, 0.736, 0.241], [3.772, 8.812, 12.662], [9.648, 8.585, 8.272], [13.034, 9.452, 10.398], [2.908, 8.116, 9.463], [0.325, 11.847, 1.257], [5.976, 6.555, 10.554], [1.541, 3.398, 7.676], [6.554, 8.042, 9.245], [8.125, 9.762, 11.817], [1.688, 1.011, 3.198], [4.381, 4.352, 12.117], [12.34, 10.355, 8.664], [10.041, 12.505, 10.855], [5.073, 7.366, 3.643], [1.021, 4.644, 12.525], [2.049, 5.187, 2.359], [10.442, 6.174, 6.053]], "Sb": [[6.807, 10.155, 4.171], [13.507, 13.142, 12.798], [8.234, 11.177, 9.823], [9.009, 4.19, 5.693], [5.266, 13.354, 8.292], [5.837, 2.286, 12.628], [10.221, 1.46, 12.386], [9.754, 11.219, 12.966]], "Se": [[3.87, 12.236, 13.469], [2.511, 3.913, 11.079], [6.404, 12.914, 10.518], [9.416, 0.045, 7.729], [3.539, 1.071, 9.659], [11.742, 10.489, 4.192]]}}, "structure_relaxed_by_dft": {"cubic_cell_side_angstrom": 13.853, "positions_angstrom": {"Ge": [[0.128, 2.641, 13.133], [0.858, 5.248, 6.516], [9.199, 9.97, 6.512], [11.587, 5.442, 7.785], [12.236, 3.024, 5.285], [4.017, 6.049, 4.955]], "S": [[12.996, 7.121, 0.589], [12.979, 1.807, 11.332], [8.09, 7.415, 8.038], [2.259, 6.909, 6.009], [0.956, 0.776, 5.321], [3.84, 10.042, 6.724], [13.548, 9.132, 5.025], [9.397, 0.728, 5.849], [10.919, 11.373, 6.042], [5.149, 12.47, 1.694], [11.689, 8.476, 11.292], [3.226, 6.468, 1.192], [4.854, 10.599, 12.659], [2.457, 13.087, 10.675], [10.505, 3.286, 3.922], [7.734, 0.101, 4.838], [8.687, 8.757, 4.737], [0.309, 8.677, 1.041], [7.634, 12.713, 13.64], [7.252, 11.009, 6.779], [2.165, 11.21, 6.066], [6.722, 6.653, 12.548], [6.545, 1.897, 8.013], [5.756, 3.277, 0.955], [8.346, 1.797, 8.916], [7.075, 2.42, 2.377], [3.961, 12.513, 3.324], [12.515, 3.14, 0.919], [12.824, 0.848, 4.994], [7.638, 5.33, 3.943], [4.03, 10.016, 8.709], [3.615, 0.727, 3.617], [11.935, 6.452, 11.068], [13.53, 6.482, 7.967], [12.458, 12.388, 9.207], [11.616, 6.812, 2.174], [2.281, 9.041, 11.302], [9.829, 7.222, 1.354], [1.395, 10.184, 4.501], [3.54, 8.134, 2.351], [7.635, 9.71, 1.579], [1.799, 12.19, 8.951], [11.46, 13.769, 0.07], [3.501, 3.256, 7.278], [6.574, 3.522, 3.983], [3.398, 4.326, 3.651], [13.717, 4.563, 4.639], [5.623, 5.474, 6.469], [10.543, 5.647, 9.798], [7.974, 3.729, 11.651], [1.424, 0.992, 0.006], [8.241, 12.47, 3.527], [9.562, 9.31, 1.717], [11.774, 3.211, 7.487], [0.197, 13.204, 8.202], [8.325, 5.334, 12.812], [4.483, 4.935, 8.064], [10.83, 3.511, 13.68], [12.807, 10.331, 0.901], [8.219, 0.763, 0.061], [3.717, 8.917, 12.799], [9.698, 8.683, 8.323], [13.22, 9.413, 10.271], [3.029, 8.329, 9.562], [0.142, 11.912, 1.371], [6.118, 6.513, 10.615], [1.575, 3.54, 7.832], [6.618, 8.047, 9.32], [8.124, 9.728, 11.94], [1.669, 1.06, 3.33], [4.564, 4.255, 12.108], [12.445, 10.396, 8.635], [10.12, 12.283, 10.953], [5.044, 7.589, 3.664], [1.182, 4.57, 12.741], [2.056, 5.305, 2.416], [10.526, 6.274, 6.024]], "Sb": [[6.931, 10.449, 4.28], [13.705, 13.094, 13.014], [8.146, 11.183, 9.991], [9.067, 4.301, 5.656], [5.319, 13.627, 8.62], [6.183, 2.205, 12.671], [10.586, 1.493, 12.222], [9.642, 11.304, 13.144]], "Se": [[3.903, 12.327, 13.656], [2.65, 4.062, 11.16], [6.519, 13.083, 10.795], [9.445, 0.09, 7.97], [3.449, 1.066, 9.925], [11.874, 10.38, 4.317]]}}, "run_times": ["melt and quench on a learned NEP in LAMMPS, and an anneal on PET-MAD-S 1.6, 6 runs (97 to 103 atoms): 975 to 1,247 s each on 4 vCPUs (AMD EPYC).", "r²SCAN+rVV10 relaxation in VASP, 6 runs (97 to 103 atoms): 723 to 2,744 s each on 16 vCPUs (AMD EPYC, Intel Xeon).", "r²SCAN response to a field in VASP, with no result: 128 s on 16 vCPUs (AMD EPYC).", "r²SCAN+rVV10 elastic constants in VASP, 5 runs (97 to 103 atoms): 777 to 1,824 s each on 16 vCPUs (AMD EPYC, Intel Xeon).", "HSE06 levels in VASP, 3 runs (97 to 103 atoms): 206 to 367 s each on 16 vCPUs (AMD EPYC).", "r²SCAN optical spectrum in VASP, 3 runs (97 to 103 atoms): 597 to 794 s each on 16 vCPUs (AMD EPYC).", "r²SCAN response to a field in VASP, 2 runs (102 to 103 atoms): 2,342 to 4,757 s each on 16 vCPUs (AMD EPYC).", "r²SCAN+rVV10 force constants in VASP, with no result: 479 s on 16 vCPUs (AMD EPYC).", "r²SCAN+rVV10 force constants in VASP (103 atoms): 459 s on 16 vCPUs (Intel Xeon)."]}